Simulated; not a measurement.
{"formula": "Sc8Ga2Sn", "space_group": "C2/m", "property": "Bader charges", "method": {"name": "r²SCAN, with Bader's analysis of the density", "program": "our DFT code", "known_error": "In our tests on over 100 crystals, our DFT code's and VASP's mean charges of an element differed by 0.01 e in the median, and by about 0.3 e at most, in perchlorates, where our DFT code's match a calculation with all the electrons."}, "notes": ["Sites are numbered by element in the order of the structure's list, and are given only where an element's atoms differ by 0.05 e or more.", "A Bader charge is not an oxidation state: in a salt it's usually smaller, and in an alloy it also counts how the atoms share the space.", "Our own script averages the atoms' charges, and gives any maximum of the density on a bond between two like atoms of a non-metal or metalloid to those atoms.", "Electrons between the atoms, as in an electride, count as an atom's unless the density has a maximum there.", "The values leave out spin–orbit coupling."], "caution": "The crystal's structure or ground state is in some doubt; see the notes after the results.", "values": {"mean_charges_e": {"Sc": 0.91, "Ga": -2.44, "Sn": -2.41}, "charges_of_unlike_sites_e": {"Sc1": 0.98, "Sc2": 0.99, "Sc3": 0.83, "Sc4": 0.84}, "mean_basin_volumes_Å3": {"Sc": 16.6, "Ga": 33.6, "Sn": 41.1}}, "structure": {"cell": {"a": 15.568, "b": 4.604, "c": 7.494, "beta": 116.24}, "sites": [["Sc", "4i", 0.1038, 0, 0.4613], ["Sc", "4i", 0.1807, 0, 0.9336], ["Sc", "4i", 0.3346, 0, 0.7621], ["Sc", "4i", 0.4634, 0, 0.2576], ["Ga", "4i", 0.2989, 0, 0.3425], ["Sn", "2a", 0, 0, 0]], "relaxed_in": "r²SCAN", "starting_structure": "a calculated one from the Alexandria database"}, "ground_state": {"method": "r²SCAN", "program": "our DFT code", "energy_above_hull_meV_per_atom": 61, "magnetic_order": "ferromagnetic", "kind_of_order_is_decided_in_this_method": false}, "notes_on_the_results": {"notes": ["The remaining notes are on the crystal's structure and ground state.", "The magnetic order is undecided, since the lowest states are too close to rank with confidence. DFT often gives a metal weak moments that the real one lacks, so this one's may not be real."]}, "run_times": {"this_property": ["Our DFT code, r²SCAN single point with Bader charges (11 atoms, 432 k-points, spin-polarised): 82 s on 16 vCPUs (AMD EPYC)."]}}